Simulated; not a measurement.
{"formula": "LaB4", "space_group": "P4/mbm", "property": "a structure, formation energy and energy above competing phases from up to four learned potentials", "method": {"name": "a look by learned potentials, starting from the crystal as relaxed in r²SCAN", "program": "UPET 0.3.1; MACE 0.3.16; ASE 3.30", "run_in": "the learned potential PET-MAD", "as_run": ["Learned potentials relaxed the crystal again, with its symmetry kept, so the structure and all values here come from their relaxations and not from DFT's. They give no moments and no gap. This is PET-MAD's structure."], "in_general": "Up to four learned potentials, and not DFT, relax the crystal, its elements and its likeliest competing phases: PET-MAD 1.6 and PET-OMATPES, which learned r²SCAN, and PET-OMat and MACE-MPA-0, which learned PBE. The first that suits it gives the values. None has dispersion or tells magnetic orders apart. For nine in ten dense, nonmagnetic crystals, volume was within 1% of r²SCAN's, and energy above competing phases within 25 meV per atom. ASE relaxes each structure, and our own scripts compare their energies. A gas is taken as a solid, with a fixed correction to r²SCAN's gas in the potentials that learned that functional."}, "notes": ["potential | learned from | space group | volume (Å³ per atom) | formation energy (eV per atom) | height above the lowest mixture (meV per atom)", "Fixed settings of the potentials' relaxations of a crystal and its competing phases, unless a run says otherwise: BFGS moves the atoms and the cell together, in steps of up to 0.15 Å, until the forces are under 0.003 eV/Å or ten energies in a row lie within 0.04 meV per atom. It stops after 300 steps, or fewer in a cell of over 20 atoms, and has then settled only if its energy moved by under 2 meV per atom in the last fifth of those steps."], "structure": {"cell": {"a": 7.322, "c": 4.189}, "sites": [["La", "4g", 0.1834, 0.6834, 0], ["B", "4e", 0, 0, 0.2064], ["B", "4h", 0.411, 0.911, 0.5], ["B", "8j", 0.0388, 0.1729, 0.5]], "relaxed_in": "r²SCAN", "starting_structure": "a measured one from the Crystallography Open Database"}, "values": {"volume_in_a_learned_potential_at_its_own_relaxed_structure_in_Å³_per_atom": 11.24, "formation_energy_in_a_learned_potential_at_its_own_relaxed_structures_in_eV_per_atom": -0.621, "energy_above_competing_phases_in_a_learned_potential_at_its_own_relaxed_structures_in_meV_per_atom": -32}, "notes_on_the_results": {"notes": ["Learned potentials relaxed the crystal again, with its symmetry kept, so the structure and all values here come from their relaxations and not from DFT's. They give no moments and no gap. This is PET-MAD's structure.", "Relaxed LaB₄: space group P4/mbm, 20 atoms in the primitive cell, 11.24 Å³ per atom, 5.38 g/cm³", "{\"group\": \"P4/mbm\", \"cell\": {\"a\": 7.348, \"c\": 4.164}, \"sites\": [[\"La\", \"4g\", 0.182, 0.682, 0], [\"B\", \"4e\", 0, 0, 0.2049], [\"B\", \"4h\", 0.4106, 0.9106, 0.5], [\"B\", \"8j\", 0.0381, 0.1718, 0.5]]}", "Neighbours: La has 18 B at 2.82 to 3.16 Å and 5 La (1 at 3.78 and 4 at 3.81 Å). B1 has 5 B (1 at 1.71 and 4 at 1.78 Å) and 4 La at 2.82 Å. B2 has 3 B (2 at 1.79 and 1 at 1.86 Å) and 6 La (4 at 2.96 and 2 at 3.16 Å). B3 has 5 B (2 at 1.78, 1 at 1.79 and 2 at 1.83 Å) and 4 La (2 at 2.85 and 2 at 2.93 Å).", "PET-MAD | r²SCAN | P4/mbm | 11.24 | −0.621 | −32", "PET-OMATPES | r²SCAN | P4/mbm | 11.22 | −0.638 | −33", "PET-OMat | PBE | P4/mbm | 11.14 | −0.566 | −32", "MACE-MPA-0 | PBE | P4/mbm | 11.22 | −0.592 | −24", "Each potential's energies are on its own scale. It relaxed the elements too, and the listed phases that were likeliest to compete: 3 compounds of other formulas. In PET-MAD the energy above these competing phases is −32 meV per atom, which is the height above the mixture.", "In PET-MAD, PET-OMATPES and PET-OMat, the lowest mixture is 60% LaB₆ (from the Materials Project, space group Pm-3m) and 40% La₂B₅ (structure by analogy, space group C2/c), by atoms. In MACE-MPA-0, it is 60% LaB₆ (from the Materials Project, space group Pm-3m) and 40% La₂B₅ (structure by analogy, space group I4/mcm, relaxed from C2/c), by atoms.", "Relaxing the crystal took 12 steps in PET-MAD, 8 steps in PET-OMATPES (from PET-MAD's result), 10 steps in PET-OMat and 10 steps in MACE-MPA-0."]}, "run_times": {"this_calculation": ["The learned potentials MACE-MPA-0, PET-MAD, PET-OMat and PET-OMATPES, relaxation in each, 8 runs: from 26 s (20 atoms) to 56 s (28 atoms) on 4 vCPUs (AMD EPYC), summing to 5.3 min."]}}